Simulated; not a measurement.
{"formula": "SrGa2As2", "space_group": "P2/m", "property": "point defect", "of": {"defect": "interstitial H"}, "method": {"name": "r²SCAN supercell at one k-point, searched from several starting structures in PBEsol, corrected for its size, and set against HSE06's band edges", "program": "VASP 6.6.1, with our DFT code for the band edges and the permittivity, and pydefect 0.10.1 for the correction", "known_error": "Hydrogen's levels were 0.07 eV from measured ones on average in eight semiconductors; formation energies were 0.5 eV off for Schottky and Frenkel pairs, nearly all in halides, and a like calculation of neutral oxygen vacancies was 0.8 eV off."}, "notes": ["Charges from +1 to −1 were calculated, in a supercell of 60 atoms whose images lie 9.6 Å apart. There, at one mean-value k-point, away from Γ, VASP relaxed 13 defect structures with PBEsol, and then, with r²SCAN, the best at each charge that the defect held. A relaxation stops, often at its first step in the second functional, once it is predicted to gain under 4 meV more in the first or 8 meV in the second, and that gain is counted. One that runs out of steps may have up to 50 meV left. The size correction (after Kumagai and Oba) uses a static permittivity of 16.7 to 18.6 by axis.", "H₂ is taken as no richer than at 1000 K and 1 bar, and all else is at 0 K.", "Only its likeliest places were calculated, so a lower one may have been missed. Only the nearest neighbours are listed, so longer bonds may be left out."], "structure": {"cell": {"a": 9.621, "b": 4.056, "c": 12.559, "beta": 95.84}, "sites": [["Sr", "1a", 0, 0, 0], ["Sr", "1g", 0.5, 0, 0.5], ["Sr", "2n", 0.2011, 0.5, 0.2758], ["Ga", "2m", 0.1077, 0, 0.5633], ["Ga", "2m", 0.4, 0, 0.0533], ["Ga", "2n", 0.196, 0.5, 0.8238], ["Ga", "2n", 0.3932, 0.5, 0.7198], ["As", "2m", 0.0522, 0, 0.7576], ["As", "2m", 0.4504, 0, 0.2536], ["As", "2n", 0.244, 0.5, 0.0236], ["As", "2n", 0.2594, 0.5, 0.5343]], "relaxed_in": "r²SCAN", "starting_structure": "a calculated one from the Materials Project"}, "values": {"host_band_gap_eV": 0.83, "stable_charges": [1, -1], "transition_levels": [{"charges": "+1/-1", "above_valence_band_eV": 0.2, "below_conduction_band_eV": 0.62}], "formation_energy_with_fermi_level_at_valence_band_top_eV": {"+1": 1.26, "-1": 1.67}, "formation_energy_with_fermi_level_in_mid_gap_eV": 1.26, "growth_for_these_energies": {"favours_the_defect": "most", "chemical_potentials_from_elements_at_0_K_eV": {"H": -0.71}, "in_equilibrium_with": ["H₂ gas at 1000 K and 1 bar"]}}, "ground_state": {"method": "r²SCAN", "program": "our DFT code", "energy_above_hull_meV_per_atom": 0, "magnetic_order": "none"}, "notes_on_the_results": {"notes": ["Aligned by the mean electrostatic potential, HSE06's valence-band top lies 0.13 eV below r²SCAN's, and its conduction-band bottom 0.13 eV above r²SCAN's, whose gap is 0.57 eV with the supercell's settings. Unless it is said below, a deep level stays put while those edges move, so its depth changes by that edge's shift.", "The level (+1/−1) takes more than one electron at once (negative U), and there the charge 0 lies 0.19 eV higher by a hydrogen-like estimate.", "At a charge of +1, it has 2 Ga at 1.62 Å. At a charge of −1, it has 1 Ga at 1.93 Å.", "The remaining notes are on the crystal's structure and ground state.", "At its size, the gap in r²SCAN is typically 20 to 40% too narrow, by our tests, and can be under half the real one."]}, "run_times": {"this_property": ["Our DFT code, r²SCAN single point (20 atoms, 24 k-points): 19 s on 4 vCPUs (Intel Xeon 6975P-C).", "Our DFT code, HSE06 single point with band energies (20 atoms, 36 k-points, bands at 2 k-points): 31 min on 32 vCPUs (AMD EPYC).", "Our DFT code, r²SCAN single point with band energies (20 atoms, 48 k-points, bands at 4 k-points): 12 s on 16 vCPUs (AMD EPYC).", "Our DFT code, r²SCAN DFPT Γ-point phonons, permittivity and Born charges with their ground state (20 atoms, 84 k-points, further k-points of its own for the field's response): 9.8 min on 16 vCPUs (AMD EPYC).", "pydefect, finite-size charge corrections, 13 runs: 2 to 3 s each on 4 vCPUs, summing to 32 s.", "Its runs, timed or not, include those on the perfect crystal, and any on an element, but not those behind its hull of competing phases."]}}